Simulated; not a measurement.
{"formula": "Ba2CaZn3Ge4", "space_group": "P-4m2", "property": "Bader charges", "method": {"name": "r²SCAN, with Bader's analysis of the density", "program": "our DFT code", "known_error": "In our tests on over 100 crystals, our DFT code's and VASP's mean charges of an element differed by 0.01 e in the median, and by about 0.3 e at most, in perchlorates, where our DFT code's match a calculation with all the electrons."}, "notes": ["Sites are numbered by element in the order of the structure's list, and are given only where an element's atoms differ by 0.05 e or more.", "A Bader charge is not an oxidation state: in a salt it's usually smaller, and in an alloy it also counts how the atoms share the space.", "Our own script averages the atoms' charges, and gives any maximum of the density on a bond between two like atoms of a non-metal or metalloid to those atoms.", "Electrons between the atoms, as in an electride, count as an atom's unless the density has a maximum there."], "values": {"mean_charges_e": {"Ba": 1.24, "Ca": 1.3, "Zn": 0.01, "Ge": -0.95}, "charges_of_unlike_sites_e": {"Zn1": -0.1, "Zn2": 0.06, "Ge1": -0.57, "Ge2": -0.54, "Ge3": -1.35}, "mean_basin_volumes_Å3": {"Ba": 26.9, "Ca": 14.1, "Zn": 19.0, "Ge": 28.3}}, "structure": {"cell": {"a": 4.601, "c": 11.251}, "sites": [["Ba", "2g", 0, 0.5, 0.2643], ["Ca", "1a", 0, 0, 0], ["Zn", "1b", 0.5, 0.5, 0], ["Zn", "2g", 0, 0.5, 0.6225], ["Ge", "1c", 0.5, 0.5, 0.5], ["Ge", "1d", 0, 0, 0.5], ["Ge", "2g", 0, 0.5, 0.8492]], "relaxed_in": "r²SCAN", "starting_structure": "a calculated one from the Alexandria database"}, "ground_state": {"method": "r²SCAN", "program": "our DFT code", "energy_above_hull_meV_per_atom": 115, "magnetic_order": "none"}, "run_times": {"this_property": ["Our DFT code, r²SCAN single point with Bader charges (10 atoms, 384 k-points): 52 s on 4 vCPUs (AMD EPYC)."]}}